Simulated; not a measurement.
{"series": "Al in place of Sc at the grain boundaries of Al3Sc (L12)", "what_changes": "the boundary", "about": "These values are gathered from the members' own records, and the series may have further members that aren't given here. A pair of members is compared in the methods that have both. The methods disagree on it if two put it in opposite orders, each by more than any stated margin, and it's otherwise too close to tell if one is within that margin. Signs are counted likewise. A percentage is null where the mean size is within the margin. Agreement between methods doesn't show that they're right.", "quantities": [{"quantity": "segregation energy, in eV: the guest's lowest form at the boundary less its lowest in the bulk, so negative where it's bound", "methods_and_checks": ["r²SCAN relaxations, from a learned potential's search, with the other methods as single points on those structures, scaled to their own lattices. They're at 0 K, with one guest in a small periodic cell. A guest is kept to its named sort of site, in the bulk too, though it may prefer another. In our tests on 6 cases in conducting compounds, twice the area moved the lowest segregation energy by 0.03 eV on average (3% of the mean size, and at most 0.05 eV), and the change in the work of separation by 0.02 eV on average (2% of the mean size, and at most 0.03 eV). Harder searches on other potentials found a form over 0.05 eV lower, in the bulk or at the boundary, in 1 of 20 random cases, and on the faces in 1 of 20. The wider cells were of NiAl, RuAl and TiN, the searches were in those, ZrN and TaN, and neither had a silicide or an antisite. Too few measurements could be compared to pass or fail our segregation energies in conducting compounds. Against the only one, a loosely measured free energy in NiAl, r²SCAN bound the guest too strongly, by 438% of the measured size."], "members": [{"member": "Σ11 (113)[1-10] symmetric tilt boundary", "r²SCAN": -1.01, "PBEsol": -0.93, "RPBE": -0.84}, {"member": "Σ5 (210)[001] symmetric tilt boundary", "r²SCAN": -0.44, "PBEsol": -0.37, "RPBE": -0.34}, {"member": "Σ3 (112)[1-10] symmetric tilt boundary", "r²SCAN": -1.72, "PBEsol": -1.68, "RPBE": -1.47}, {"member": "Σ5 (310)[001] symmetric tilt boundary", "r²SCAN": -0.94, "PBEsol": -0.95, "RPBE": -0.78}], "agreement": {"margin": 0.05, "all methods": {"on_each_member's_sign": {"agree": 4, "disagree": 0}, "on_each_pair's_order": {"agree": 5, "disagree": 0, "too_close_to_tell": 1}}, "PBEsol against r²SCAN": {"on_each_member's_sign": {"agree": 4, "disagree": 0}, "on_each_pair's_order": {"agree": 5, "disagree": 0, "too_close_to_tell": 1}, "mean_difference": 0.045, "mean_absolute_difference_as_percent_of_the_mean_size": 4.9, "mean_absolute_difference_in_changes_between_members_as_percent_of_their_mean_size": 7.7}, "RPBE against r²SCAN": {"on_each_member's_sign": {"agree": 4, "disagree": 0}, "on_each_pair's_order": {"agree": 6, "disagree": 0}, "mean_difference": 0.17, "mean_absolute_difference_as_percent_of_the_mean_size": 16.5, "mean_absolute_difference_in_changes_between_members_as_percent_of_their_mean_size": 11.8}}}, {"quantity": "change in the ideal work of separation, in eV for each guest, when the boundary is parted into two free faces, with the guest in its lowest form on or just under either face", "methods_and_checks": ["r²SCAN relaxations, from a learned potential's search, with the other methods as single points on those structures, scaled to their own lattices. They're at 0 K, with one guest in a small periodic cell. A guest is kept to its named sort of site, in the bulk too, though it may prefer another. In our tests on 6 cases in conducting compounds, twice the area moved the lowest segregation energy by 0.03 eV on average (3% of the mean size, and at most 0.05 eV), and the change in the work of separation by 0.02 eV on average (2% of the mean size, and at most 0.03 eV). Harder searches on other potentials found a form over 0.05 eV lower, in the bulk or at the boundary, in 1 of 20 random cases, and on the faces in 1 of 20. The wider cells were of NiAl, RuAl and TiN, the searches were in those, ZrN and TaN, and neither had a silicide or an antisite. Too few measurements could be compared to pass or fail our changes to cohesion in conducting compounds. r²SCAN had the right sign for 0 of 2 guests that mechanical tests find to strengthen NiAl's boundaries, or for 2 of 2 with the guest left where the cut finds it. No other compound was checked."], "members": [{"member": "Σ11 (113)[1-10] symmetric tilt boundary", "r²SCAN": -0.22, "PBEsol": -0.25, "RPBE": -0.17}, {"member": "Σ5 (210)[001] symmetric tilt boundary", "r²SCAN": -0.41, "PBEsol": -0.47, "RPBE": -0.36}, {"member": "Σ3 (112)[1-10] symmetric tilt boundary", "note": "In r²SCAN, on the faces, the cell without the guest is magnetic, which may be an artefact. ", "r²SCAN": -0.91, "PBEsol": -0.85, "RPBE": -0.75}, {"member": "Σ5 (310)[001] symmetric tilt boundary", "r²SCAN": -0.54, "PBEsol": -0.53, "RPBE": -0.52}], "agreement": {"margin": 0.05, "all methods": {"on_each_member's_sign": {"agree": 4, "disagree": 0}, "on_each_pair's_order": {"agree": 6, "disagree": 0}}, "PBEsol against r²SCAN": {"on_each_member's_sign": {"agree": 4, "disagree": 0}, "on_each_pair's_order": {"agree": 6, "disagree": 0}, "mean_difference": -0.005, "mean_absolute_difference_as_percent_of_the_mean_size": 7.7, "mean_absolute_difference_in_changes_between_members_as_percent_of_their_mean_size": 18.2}, "RPBE against r²SCAN": {"on_each_member's_sign": {"agree": 4, "disagree": 0}, "on_each_pair's_order": {"agree": 6, "disagree": 0}, "mean_difference": 0.07, "mean_absolute_difference_as_percent_of_the_mean_size": 13.5, "mean_absolute_difference_in_changes_between_members_as_percent_of_their_mean_size": 19.1}}}]}